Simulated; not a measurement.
{"formula": "CaCO3", "space_group": "Pnma", "property": "point defect", "of": {"defect": "N on O's site", "site": ["O", "8d", 0.0884, 0.0258, 0.8195]}, "method": {"name": "HSE06 supercell at one k-point, with the atoms held where r²SCAN left them after a search in PBEsol, and corrected for its size", "program": "VASP 6.6.1, with our DFT code for the band gap and the permittivities, and pydefect 0.10.1 for the correction"}, "notes": ["Only the nearest neighbours are listed, so longer bonds may be left out.", "The remaining notes are on the crystal's structure and ground state.", "The gap in r²SCAN is typically 20 to 30% too narrow, by our tests."], "caution": "Some of these results are doubtful; see the notes after them.", "structure": {"cell": {"a": 5.694, "b": 4.956, "c": 7.945}, "sites": [["Ca", "4c", 0.2404, 0.25, 0.0848], ["C", "4c", 0.0866, 0.25, 0.7377], ["O", "4c", 0.0972, 0.25, 0.5769], ["O", "8d", 0.0884, 0.0258, 0.8195]], "relaxed_in": "r²SCAN", "starting_structure": "a measured one from the Crystallography Open Database"}, "values": {"host_band_gap_eV": 6.22, "stable_charges": [0, -1], "further_charges_may_be_stable": true, "transition_levels": [{"charges": "0/-1", "above_valence_band_eV": 2.73, "below_conduction_band_eV": 3.49}]}, "ground_state": {"method": "r²SCAN", "program": "our DFT code", "energy_above_hull_meV_per_atom": 0, "magnetic_order": "none"}, "notes_on_the_results": {"notes": ["Charges from +1 to −1 were calculated, in a supercell of 80 atoms whose images lie 9.9 Å apart. There, at one mean-value k-point, away from Γ, VASP relaxed ten defect structures with PBEsol, and then, with r²SCAN, the best at each charge that the defect held. A relaxation stops, often at its first step in the second functional, once it is predicted to gain under 4 meV more in the first or 8 meV in the second, and that gain is counted. One that runs out of steps may have up to 50 meV left. The size correction (after Kumagai and Oba) uses a static permittivity of 6.9 to 12.1 by axis. Of two sites it is on the one that is lowest at a charge of −1, by 0.02 eV in PBEsol. Its other charges were started only there, and on another site its levels may differ.", "VASP then ran HSE06 on three of the defect's structures and on the perfect cell, with the atoms held. Those are the states that were stable in r²SCAN or might become so, and the hybrid hasn't tested any other charge. The valence-band top is the perfect cell's highest level, moved by r²SCAN's step from its k-point to the true top, and the gap of 6.2 eV is HSE06's by our DFT code.", "The study in r²SCAN has these doubts. At a charge of +1, but for the move of the valence-band top to HSE06's, holes are bound hardly more deeply than in the perfect crystal, if at all, and may lie on the host. So that charge isn't counted. Whether a charge more positive than 0 is stable isn't known, since that turns on an energy that this method can't give. The hybrid ran only on its structures, so a level beside a charge of +1 isn't settled here either.", "As the Fermi level rises through the gap, the defect's charge goes from 0 to −1. (0/−1) lies 2.73 eV above the valence-band top and 3.49 eV below the conduction-band bottom. No positive state was found to be stable in the gap (though the crossing (+1/0) lies only 0.15 eV inside the valence band).", "Counting from the valence-band top, the study from r²SCAN's energies, in the same gap, has (+1/0) at 0.33 eV; (0/−1) at 2.76 eV. Not all of that study's levels are settled.", "At a charge of −1, it has 1 C at 1.28 Å, where O had 1 C at 1.29 Å. At a charge of 0, with one unpaired electron and 73% of the atoms' spin on one N, it has 1 C at 1.30 Å, where O had 1 C at 1.29 Å.", "At a charge of +1, HSE06 leaves a force of 1.1 eV/Å, net of any in the perfect cell, on an atom of a localised state that misses being stable by 0.15 eV, so that state might gain up to some tenths of an eV by relaxing.", "HSE06 often makes so wide a gap too narrow, by a few tenths of an eV or, in the widest, by over 2 eV, so levels may lie further from one edge or both than is given, and one just inside the true gap may be missed."], "on_the_method": {"known_error": "Only two deep acceptors' levels were checked, which were 0.06 and 0.13 eV deeper than measured."}}, "run_times": {"this_property": ["Our DFT code, r²SCAN single point (20 atoms, 54 k-points): 15 s on 4 vCPUs (Intel Xeon).", "Our DFT code, HSE06 single point with band energies (20 atoms, 24 k-points, bands at 1 k-point): 47 s on 16 vCPUs (Intel Xeon).", "Our DFT code, r²SCAN single point with band energies (20 atoms, 90 k-points, bands at 4 k-points): 27 s on 4 vCPUs (Intel Xeon).", "Our DFT code, r²SCAN DFPT Γ-point phonons, permittivity and Born charges with their ground state (20 atoms, 54 k-points, further k-points of its own for the field's response): 48 s on 16 vCPUs (Intel Xeon).", "pydefect, finite-size charge corrections, 11 runs: 2 to 4 s each on 4 vCPUs, summing to 28 s.", "Its runs, timed or not, include those on the perfect crystal, and the semilocal search for the defect's structures."]}}